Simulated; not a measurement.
{"formula": "ZnSb", "space_group": "Pbca", "property": "point defect", "of": {"defect": "N on Sb's site"}, "method": {"name": "r²SCAN supercell at one k-point, searched from several starting structures in PBEsol, corrected for its size, and set against HSE06's band edges", "program": "VASP 6.6.1, with our DFT code for the band edges and the permittivity, and pydefect 0.10.1 for the correction", "known_error": "This sort of defect wasn't checked systematically, but donors' levels deeper than 0.1 eV were 0.4 eV from measured ones on average, and anion vacancies' 0.6 eV; formation energies were 0.5 eV off for Schottky and Frenkel pairs, nearly all in halides, and a like calculation of neutral oxygen vacancies was 0.8 eV off."}, "notes": ["Charges from +2 to −4 were calculated, in a supercell of 48 atoms whose images lie 9.9 Å apart. There, at one mean-value k-point, away from Γ, VASP relaxed 25 defect structures with PBEsol, and then, with r²SCAN, the best at each charge that the defect held. A relaxation stops, often at its first step in the second functional, once it is predicted to gain under 4 meV more in the first or 8 meV in the second, and that gain is counted. One that runs out of steps may have up to 50 meV left. The size correction (after Kumagai and Oba) uses a static permittivity of 24 to 30 by axis.", "N₂ is taken as no richer than at 1000 K and 1 bar, and all else is at 0 K."], "caution": "Some of these results are doubtful; see the notes after them.", "values": {"host_band_gap_eV": 0.62, "stable_charges": [0, -2], "transition_levels": [{"charges": "0/-2", "above_valence_band_eV": 0.2, "below_conduction_band_eV": 0.42}], "formation_energy_with_fermi_level_at_valence_band_top_eV": {"0": 2.83, "-1": 3.19, "-2": 3.23, "-3": 3.95, "-4": 4.93}, "formation_energy_with_fermi_level_in_mid_gap_eV": 2.61, "growth_for_these_energies": {"favours_the_defect": "most", "chemical_potentials_from_elements_at_0_K_eV": {"N": -1.03, "Sb": -0.15}, "in_equilibrium_with": ["N₂ gas at 1000 K and 1 bar", "elemental Zn", "solid ZnSb₂ (structure by analogy)"]}, "capture_of_a_carrier": {"charge_before": -1, "captures": "hole", "zero_phonon_line_eV": 0.36, "relaxation_energy_eV": 0.11, "mean_phonon_energy_meV": 17, "huang_rhys_factor": 6.3, "classical_barrier_to_nonradiative_capture_eV": 0.16, "emission_peak_if_radiative_eV": 0.26, "emission_width_at_300_K_eV": 0.18}}, "structure": {"cell": {"a": 6.218, "b": 7.732, "c": 8.136}, "sites": [["Zn", "8c", 0.0366, 0.1041, 0.1267], ["Sb", "8c", 0.1416, 0.5832, 0.8913]], "relaxed_in": "r²SCAN", "starting_structure": "a measured one from the Crystallography Open Database"}, "ground_state": {"method": "r²SCAN", "program": "our DFT code", "energy_above_hull_meV_per_atom": 1, "magnetic_order": "none"}, "notes_on_the_results": {"notes": ["Aligned by the mean electrostatic potential, HSE06's valence-band top lies 0.13 eV below r²SCAN's, and its conduction-band bottom 0.14 eV above r²SCAN's, whose gap is 0.36 eV with the supercell's settings. These values leave out spin–orbit coupling, which narrows the ground state's gap by 0.02 eV. Unless it is said below, a deep level stays put while those edges move, so its depth changes by that edge's shift.", "The level (0/−2) takes more than one electron at once (negative U), and there the charge −1 lies 0.16 eV higher.", "At a charge of 0, it has 3 Zn at 2.03 Å and 1 Sb at 2.17 Å, where Sb had 4 Zn at 2.66 to 2.85 Å and 1 Sb at 2.81 Å (of which 1 Zn is now 3.70 Å away), and lies 0.5 Å off the site, and one Zn atom has moved 1.0 Å towards the defect's site. At a charge of −2, it has 4 Zn at 1.95 to 2.00 Å, where Sb had 4 Zn at 2.66 to 2.85 Å and 1 Sb at 2.81 Å (of which 1 Zn is now 3.48 Å away and 1 Sb is now 3.70 Å away), and lies 0.7 Å off the site, and one Zn atom has moved 2.0 Å towards the defect's site.", "At a charge of −4 it or the atoms near it can rearrange, but the best such structure that was found misses being stable by 0.46 eV where it comes nearest: it has 5 Zn at 2.00 to 2.23 Å, where Sb had 4 Zn at 2.66 to 2.85 Å and 1 Sb at 2.81 Å (of which 1 Sb is now 3.62 Å away), and lies 0.6 Å off the site, and 2 Zn atoms have moved 1.2 to 1.6 Å towards the defect's site.", "At a charge of −1 the defect can capture a hole from the valence-band top, which frees 0.36 eV. The atoms then move, by 3.4 amu^½ Å in mass-weighted distance, and give 0.11 eV to phonons, so the emission peaks at 0.26 eV. By the forces that set off that motion, the phonons' mean energy is 17 meV, and so the Huang–Rhys factor is 6.3. That makes the band 0.10 eV wide at half its height in the cold, and 0.18 eV at 300 K. The two states' parabolas cross 0.16 eV up, which is the classical barrier to capture without light. Any error in HSE06's gap passes into these energies. This capture is at the level (0/−1), 0.36 eV above the valence-band top and 0.26 eV below the conduction-band bottom. That isn't among the levels above, since the state at a charge of −1 misses being stable by 0.16 eV where it comes nearest. In that state, with one unpaired electron and 44% of the atoms' spin on two Zn, one N and two Sb, it has 3 Zn at 2.03 Å and 1 Sb at 2.17 Å, where Sb had 4 Zn at 2.66 to 2.85 Å and 1 Sb at 2.81 Å (of which 1 Zn is now 3.55 Å away), and lies 0.5 Å off the site, and one Zn atom has moved 1.1 Å towards the defect's site. Stiff modes rule the phonons' mean energy, so the Huang–Rhys factor is a lower bound. In our tests in GaN, this method's emission peaks were 0.15 to 0.9 eV too low.", "The size correction reaches 1.6 eV, so the energy at a charge of −4 is less sure. An electron that might trap itself beside it wasn't sought. Only the nearest neighbours are listed, so longer bonds may be left out.", "Another form of this crystal is 2 meV per atom lower, so this one may be unstable to a distortion that this supercell can't hold.", "The remaining notes are on the crystal's structure and ground state.", "In r²SCAN, a gap as narrow as this crystal's is often half the real one, or less."]}, "run_times": {"this_property": ["Our DFT code, r²SCAN single point (16 atoms, 24 k-points): 13 s on 4 vCPUs (AMD EPYC).", "Our DFT code, HSE06 single point with band energies (16 atoms, 54 k-points, bands at 8 k-points): 8.9 min on 16 vCPUs (AMD EPYC).", "Our DFT code, r²SCAN single point with band energies (16 atoms, 54 k-points, bands at 4 k-points): 18 s on 4 vCPUs (AMD EPYC).", "Our DFT code, r²SCAN DFPT Γ-point phonons, permittivity and Born charges with their ground state (16 atoms, 96 k-points, 8×8×8 k-mesh for the density and further k-points of its own for the field's response): 6.2 min on 16 vCPUs (AMD EPYC).", "pydefect, finite-size charge corrections, 26 runs: 2 to 3 s each on 4 vCPUs (AMD EPYC), summing to 57 s.", "Its runs, timed or not, include those on the perfect crystal, and any on an element, but not those behind its hull of competing phases."]}}